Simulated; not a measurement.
{"formula": "InSI", "space_group": "Pmmn", "property": "refractive index and optical absorption", "method": {"name": "r²SCAN+rVV10 by independent particles, moved to HSE06's gap, without excitons, local fields, phonons or spin–orbit coupling", "program": "dft", "known_error": "In our tests on 54 crystals with direct gaps over 1.2 eV, it missed the refractive index measured below the gap by 3% on average, while Abbe numbers were about a quarter too high, and absorption near the edge was often only half the measured."}, "notes": ["Local fields would lower the index and the absorption most for light polarised perpendicular to its layers. In our tests on four layered semiconductors, that index less the one within the layers was 0.2 to 0.6 too high, so a large birefringence may be half the real one, and a small one many times too small or of the wrong sign. If p, d or f levels of I form a band edge, spin–orbit coupling mixes them, which can brighten a weak or forbidden transition, though not one that parity forbids.", "The onsets share the error of HSE06's gap. In our tests on 150 semiconductors to which it gave 1 to 4 eV, HSE06 missed the measured gap by 0.3 eV on average, and was up to about 1 eV too narrow in ionic ones.", "Coordinates of k are in the reciprocal axes of the conventional cell.", "The remaining notes are on the crystal's structure and ground state.", "The gap in r²SCAN+rVV10 is typically 20 to 30% too narrow, by our tests.", "With spin–orbit coupling a gap in r²SCAN+rVV10 is usually too narrow, so it needn't be nearer the real one than the gap without."], "caution": "Some of these results are doubtful; see the notes after them.", "values": {"refractive_index_at_long_wavelengths": 2.41, "electronic_permittivity": 5.8, "refractive_index_at_589_nm": 2.58, "refractive_index_at_589_nm_by_polarisation": {"along a": 2.64, "along b": 2.56, "along c": 2.55}, "birefringence_at_long_wavelengths": 0.074, "birefringence_at_589_nm": 0.084, "abbe_number": null, "onset_of_direct_absorption_at_1_per_μm_eV": 2.91, "onset_above_band_gap_eV": 0.69, "onset_of_direct_absorption_at_10_per_μm_eV": 3.24, "direct_absorption_at_589_nm_per_μm": 0, "efficiency_of_an_ideal_solar_cell_0.5_μm_thick_by_direct_absorption_percent": 4.8}, "structure": {"origin_choice": 2, "cell": {"a": 3.945, "b": 5.268, "c": 8.884}, "sites": [["In", "2a", 0.25, 0.25, 0.1178], ["S", "2b", 0.25, 0.75, 0.0761], ["I", "2b", 0.25, 0.75, 0.6428]], "relaxed_in": "r²SCAN+rVV10", "starting_structure": "a calculated one from the Alexandria database"}, "ground_state": {"method": "r²SCAN+rVV10", "program": "dft", "energy_above_hull_meV_per_atom": 11, "magnetic_order": "none"}, "notes_on_the_results": {"notes": ["Every transition is moved up by 0.48 eV, which makes the least direct gap 2.30 eV, as in HSE06. The band gap in HSE06 is 2.22 eV, and without phonons nothing is absorbed between the two.", "The transition across r²SCAN+rVV10's least direct gap, at the zone-boundary point k = (0, 0, 0.5), is weak: its Kane energy 2|p|²/m is 0.01 eV, as a mean over polarisations (0.04 along a, 0.00 along b and 0.00 along c). The first transition at that point whose mean Kane energy is 1 eV or more lies 1.67 eV higher.", "Direct absorption that is under 1 per μm, but can still matter in a thick piece, begins at the least direct gap of 2.30 eV.", "The polarisations' onsets lie close together: their spread, from where one reaches 1 per μm to where all do, is 0.04 eV.", "Up to 9 eV, the mean ε₂, smoothed by 0.1 eV, has peaks of 7.7 at 4.5 eV and 8.5 at 6.9 eV.", "The mean index rises by 0.1699 from 656 to 486 nm, for an Abbe number of 9.3, which doesn't count, since the crystal absorbs at or near those wavelengths.", "Sunlight (AM1.5G) offers 10.3 mA/cm² above the band gap of 2.22 eV, of which a film 500 nm thick on a mirror, with no reflection at its front, absorbs 2.8 by direct transitions. With only the radiative loss of a perfect absorber with that gap, a film's efficiency would be 4.8%.", "Spin–orbit coupling, which is left out, narrows the least direct gap by 0.14 eV, and may move the onsets by as much."]}, "run_times": {"this_property": ["HSE06 single point with band energies (6 atoms, 64 k-points, bands at 3 k-points): 14 s on 16 vCPUs (Intel Xeon).", "r²SCAN+rVV10 single point with independent-particle optics (6 atoms, 108 k-points, 69 bands, k·p interpolation between the k-points): 34 s on 4 vCPUs (Intel Xeon).", "r²SCAN+rVV10 single point with independent-particle optics (6 atoms, 108 k-points, 1 k-point for the optics, 13 empty bands): 17 s on 4 vCPUs (Intel Xeon).", "Together these used 7.1 vCPU-minutes."]}}